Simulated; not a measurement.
{"formula": "Rb2HgCdCl6", "space_group": "I4/m", "property": "refractive index and optical absorption", "method": {"name": "r²SCAN+rVV10 by independent particles, moved to HSE06's gap, without excitons, local fields, phonons or spin–orbit coupling", "program": "dft", "known_error": "In our tests on 54 crystals with direct gaps over 1.2 eV, it missed the refractive index measured below the gap by 3% on average, while Abbe numbers were about a quarter too high, and absorption near the edge was often only half the measured."}, "notes": ["If p, d or f levels of Hg form a band edge, spin–orbit coupling mixes them, which can brighten a weak or forbidden transition, though not one that parity forbids.", "The onsets share the error of HSE06's gap. In our tests on 31 oxides and halides of Zn, Cd, Ga, In, Ge, Sn or Sb, HSE06's gap was nearly always narrower than the measured one, by 0.55 eV on average.", "The remaining notes are on the crystal's structure and ground state.", "The gap of a halide in r²SCAN+rVV10 is typically 25 to 35% too narrow, by our tests."], "structure": {"cell": {"a": 7.178, "c": 10.756}, "sites": [["Rb", "4d", 0, 0.5, 0.25], ["Hg", "2a", 0, 0, 0], ["Cd", "2b", 0, 0, 0.5], ["Cl", "4e", 0, 0, 0.2564], ["Cl", "8h", 0.1911, 0.3094, 0]], "relaxed_in": "r²SCAN+rVV10", "starting_structure": "a calculated one from the Alexandria database"}, "values": {"refractive_index_at_long_wavelengths": 1.85, "electronic_permittivity": 3.41, "refractive_index_at_589_nm": 1.91, "refractive_index_at_589_nm_by_polarisation": {"across c": 1.91, "along c": 1.9}, "birefringence_at_long_wavelengths": 0.016, "birefringence_at_589_nm": 0.019, "abbe_number": null, "onset_of_direct_absorption_at_1_per_μm_eV": 3.32, "onset_above_band_gap_eV": 0.99, "onset_of_direct_absorption_at_10_per_μm_eV": 3.96, "direct_absorption_at_589_nm_per_μm": 0, "efficiency_of_an_ideal_solar_cell_0.5_μm_thick_by_direct_absorption_percent": 2.0}, "ground_state": {"method": "r²SCAN+rVV10", "program": "dft", "energy_above_hull_meV_per_atom": 24, "magnetic_order": "none"}, "notes_on_the_results": {"notes": ["Every transition is moved up by 0.69 eV, which makes the least direct gap 2.34 eV, as in HSE06. That is also its band gap, to within 0.02 eV.", "The transition across r²SCAN+rVV10's least direct gap, at Γ, is forbidden or nearly so: its Kane energy 2|p|²/m is under 0.01 eV. The first transition at that point whose mean Kane energy is 1 eV or more lies 0.97 eV higher.", "Direct absorption that is under 1 per μm, but can still matter in a thick piece, begins at the least direct gap of 2.34 eV.", "The polarisations' onsets lie close together: their spread, from where one reaches 1 per μm to where all do, is 0.07 eV.", "Up to 9 eV, the mean ε₂, smoothed by 0.1 eV, has peaks of 2.1 at 4.6 eV and 3.4 at 6.3 eV.", "The mean index rises by 0.0528 from 656 to 486 nm, for an Abbe number of 17.2, which doesn't count, since the crystal absorbs at or near those wavelengths.", "Sunlight (AM1.5G) offers 8.5 mA/cm² above the band gap of 2.33 eV, of which a film 500 nm thick on a mirror, with no reflection at its front, absorbs 1.1. With only the radiative loss of a perfect absorber with that gap, a film's efficiency would be 2.0%.", "The remaining notes are on the crystal's structure and ground state.", "The crystal's relaxation began in space group P-1 with 10 atoms in the primitive cell, and ended within 0.03 Å of the higher symmetry of space group I4/m."]}, "run_times": {"this_property": ["HSE06 single point with band energies (10 atoms, 36 k-points, bands at 3 k-points): 9 s on 16 vCPUs (AMD EPYC).", "r²SCAN+rVV10 single point with independent-particle optics (10 atoms, 4×4×4 k-mesh, 100 bands, k·p interpolation between the k-points): 42 s on 4 vCPUs (Intel Xeon).", "r²SCAN+rVV10 single point with independent-particle optics (10 atoms, 4×4×4 k-mesh, 1 k-point for the optics, 19 empty bands): 33 s on 4 vCPUs (Intel Xeon).", "Together these used 7.4 vCPU-minutes."]}}